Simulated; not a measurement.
{"formula": "MnGeO", "space_group": "P1", "property": "magnetic ground state among collinear orders", "method": {"name": "r²SCAN", "program": "dft", "known_error": "On oxides and halides that come out as metals without a U in our tests, it told rightly whether a magnet has a net moment or is an antiferromagnet in 25 of 44, and gave moments to 32 of 38 that have no magnetic order. Its competing phases and elements may have used any of our builds. Put on one zero, their energies agreed within 0.13 meV per atom in nine of ten, but about one magnetic run in fifty ended in another state."}, "notes": ["The moments are spins alone, and a site's is that within a sphere whose radius is about 0.4 of its atom's shortest bond.", "A label such as Mn2 counts that element's sites, in the structure's order.", "Plain r²SCAN's moments in the antiferromagnetic metals that we tested were about right where the measured ones are large, but 1 to 2 μB too high where those are about 2 μB or less. Plain r²SCAN also gives moments, small or large, to many metals that have no magnetic order.", "Without a U, r²SCAN can turn an insulating oxide or halide with moments into a metal.", "r²SCAN's large moments on Mn made several metals' volumes over 5% too large in our tests."], "caution": "Some of these results are doubtful; see the notes after them.", "structure": {"cell": {"a": 2.945, "b": 5.106, "c": 6.546, "alpha": 112.67, "beta": 99.1, "gamma": 91.04}, "sites": [["Mn", "1a", 0, 0, 0], ["Mn", "1a", 0.3852, 0.3589, 0.7649], ["Ge", "1a", 0.3426, 0.6729, 0.4607], ["Ge", "1a", 0.6706, 0.1334, 0.3837], ["O", "1a", 0.4252, 0.7816, 0.7818], ["O", "1a", 0.9596, 0.3628, 0.9523]], "relaxed_in": "r²SCAN", "starting_structure": "a calculated one from the Alexandria database"}, "values": {"magnetic_order": "antiferromagnetic", "kind_of_order_is_decided_in_this_method": false, "net_moment_μB_per_formula_unit": 0.0, "site_moments_μB": {"Mn2": [3.38, -3.38], "Mn1": [3.75, -3.75], "Ge2": [0.04, -0.04], "O1": [0.03, -0.03], "O2": [0.04, -0.04]}, "list_of_orders": [{"order": "the ground state's order (spins opposed in all of the Mn2–Mn2 pairs at 2.95 Å, all of the Mn1–Mn2 pairs at 3.11 Å, none at 3.34 Å, all at 3.37 Å and all at 4.56 Å)", "energy_meV_per_magnetic_atom": -155}, {"order": "spins opposed in all of the Mn2–Mn2 pairs at 2.95 Å, none of the Mn1–Mn2 pairs at 3.11 Å, all at 3.34 Å, none at 3.37 Å and all at 4.56 Å", "energy_meV_per_magnetic_atom": -141}, {"order": "spins opposed in all of the Mn2–Mn2 pairs at 2.95 Å, all of the Mn1–Mn2 pairs at 3.11 Å, none at 3.34 Å, all at 3.37 Å and none at 4.56 Å", "energy_meV_per_magnetic_atom": -134}, {"order": "parallel spins", "energy_meV_per_magnetic_atom": 0}]}, "ground_state": {"method": "r²SCAN", "program": "dft", "energy_above_hull_meV_per_atom": 291}, "notes_on_the_results": {"notes": ["By their coarse meshes of k-points, the list's energies can be several meV off.", "The crystal's relaxation began in space group Pm with 6 atoms in the primitive cell, and didn't keep that symmetry.", "Another structure of this formula, one from Alexandria in space group Imm2, lies 10 meV per atom below the crystal.", "The magnetic order is undecided, since the lowest states are too close to rank with confidence. One of them has a net moment of 4.5 μB per formula unit, and the values are for another. Spins are opposed in all of the Mn1–Mn1 pairs at 2.95 Å and in all of the Mn2–Mn2 pairs at 2.95 Å. The spins form (−1 1 2) layers 1.0 Å apart, two up and two down.", "This is the lowest state found from 35 collinear starts. The list's distances and energies, per Mn, are from rougher runs with fewer k-points, on one structure close to the final one. With the two compared states relaxed and with the full k-points, this state lies 1.3 meV per Mn below parallel spins. The list leaves out further states, from −133 up.", "Parallel spins gain 151 meV per Mn by a distortion that changes the crystal's symmetry, to which an opposed order led, and the comparison allows for that."]}}